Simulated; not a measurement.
{"material": "amorphous SiO₂/largely crystalline HfO₂ with an oxide layer of 75% Gd and 25% Li", "family": "dipole layers between amorphous silica and largely crystalline hafnia", "design": {"dopant": "Gd", "codopant": "Li", "share": 25}, "added_cations_1e14_per_cm2": {"Gd": 5.44, "Li": 1.81}, "method": "Learned potentials made this structure. NEP89 quenched the two films, and PET-MAD relaxed them, and then, with every mass set to 25 u, melted the middle of the stack at 5000 K, held it at 3200 K for 4.5 ps, cooled it to 1400 K in 9 ps and then to 100 K, and relaxed it. r²SCAN in VASP at 420 eV (PAW, Γ point, dipole correction) then relaxed it for up to 12 steps, towards 0.12 eV/Å. Atoms tagged 0 stayed where the potentials put them, and those tagged 2 moved as one body. A threshold shift is the vacuum step of a blank, which is the same stack with a layer of HfO₂, less this stack's. The learned potential is poor for open 4f shells, so it melted Y in place of Gd, and only the DFT relaxation tells the two apart. There Gd is trivalent, with its 4f electrons held in the core, so their levels are left out of the gap. Our DFT code has no PAW file of Eu, Gd or Yb with 4f in the core, so VASP calculated these cells. The undoped ones are our DFT code's.", "check_against_measurements": "This method missed its check: for six elements, differences between mean shifts were 0.32 V off, where 0.25 was allowed and predicting no change gives 0.44. That supports a large change's direction, and not its size. The other quantities are unchecked. Measured with Gd alone, in other stacks: about −0.35 V from a cap of unknown dose, though +0.11 V without the gate's silicon overlayer (Caraveo-Frescas et al., Applied Physics Letters, 2012). No measured shift was compared for Li.", "limits": "There is no silicon channel, gate metal or fixed charge, and the layer was put at the interface by hand. The potentials have no explicit long-range electrostatics. PET-MAD's energies favour large dipoles more than r²SCAN's do, so it probably exaggerates differences between layers. The slab's free faces can set its gap. The melt's height is fixed by an assumed volume for each oxide, which the added thickness mostly repeats.", "note": "This is one small glass. Its step scatters from glass to glass by 0.6 to 1.2 V, depending on the layer, so only the mean of many is a prediction. A state's shares are of its weight inside VASP's PAW spheres, and another division would give other shares.", "zero_of_the_shifts": "The blank only adds HfO₂ to HfO₂, which should shift nothing, yet its vacuum step lies 0.26 ± 0.05 V from that of the stack with no layer, for an unknown cause. So the zero of these shifts is unsure by about that much, and those from the blank were mostly more negative than the measured ones.", "threshold_shift_of_all_cells_V": {"mean": -0.629, "standard_error": 0.085, "cells": 126, "mean_from_the_stack_with_no_layer": -0.366}, "r2SCAN": {"vacuum_step_hafnia_less_silica_eV": -0.837, "slab_gap_eV": 4.529, "highest_filled_state_shares": {"O": 0.94, "Si": 0.0, "Hf": 0.06, "Gd": 0.01, "Li": 0.0}, "lowest_empty_state_shares": {"O": 0.14, "Si": 0.0, "Hf": 0.86, "Gd": 0.0, "Li": 0.0}, "threshold_shift_V": -0.954, "largest_force_left_eV_per_angstrom": 0.127, "dopants": {"Gd": {"effective_coordination_number": 5.33, "oxygen_bond_angstrom": 2.316, "share_of_its_oxygens_on_Si": 0.36, "share_of_its_oxygens_on_Hf": 0.72}, "Li": {"effective_coordination_number": 2.99, "oxygen_bond_angstrom": 1.895, "share_of_its_oxygens_on_Si": 0.5, "share_of_its_oxygens_on_Hf": 0.67}}, "Si_O_Si_bridges": 43, "oxygens_on_one_Si": 10, "O_O_bonds": 0}, "structure_from_the_learned_potentials": {"cell_angstrom": [10.5, 10.5, 29.0], "elements": "O O Si O Si O Si O O O O Si O Si O O Si O O O O O O Si O O O O Si O O O Si Si Si O O Si O O Si O Si O O Si Si O O Si O Si Si O Si Si O O O O O O O O O O O Si O O Si Si Hf O O Hf O Hf Hf O O O O O O Hf O Hf O O O O O Hf Hf O Hf Hf O O Hf Hf O O Hf Hf Hf O O Hf O Hf O O O O O O Hf Hf O O O Hf O Hf O O O O O O O O O O O O Hf O O O Hf Hf O O O Gd O O O Gd Gd Gd Gd O Li Li O O Gd O", "tags": "111000110001001010101111110011110111101001001100010100001011100110110101222222112212222211212222122111211211212111222212121211211121111121121121111111111111111111", "positions_angstrom": [[7.472, 6.014, 14.992], [3.846, 6.914, 9.246], [1.687, 4.553, 11.195], [10.055, 2.446, 9.102], [4.059, 4.326, 6.152], [10.076, 6.903, 7.943], [5.94, 7.272, 11.894], [8.488, 0.715, 13.114], [9.13, 8.247, 6.065], [6.52, 6.773, 7.906], [8.006, 0.011, 5.997], [3.023, 8.065, 10.073], [5.602, 4.932, 6.086], [1.937, 6.441, 5.844], [1.448, 7.593, 9.842], [5.473, 0.71, 6.734], [0.411, 6.493, 13.042], [7.048, 4.171, 8.138], [7.45, 6.608, 11.946], [9.766, 10.467, 7.85], [8.829, 0.495, 10.352], [5.872, 7.98, 10.37], [3.301, 9.537, 9.443], [3.031, 0.637, 9.56], [5.374, 4.932, 9.765], [4.361, 6.402, 15.048], [3.003, 5.303, 5.306], [2.064, 6.485, 7.469], [7.991, 0.129, 11.713], [8.117, 3.967, 10.454], [2.781, 4.723, 10.072], [9.394, 4.198, 15.961], [3.913, 1.186, 6.578], [8.574, 7.625, 11.305], [6.649, 3.906, 9.651], [3.086, 8.198, 11.663], [1.683, 5.707, 12.348], [9.46, 9.825, 6.36], [4.887, 6.075, 12.275], [7.665, 1.368, 8.191], [1.809, 9.397, 6.101], [8.28, 7.711, 9.696], [6.841, 5.403, 7.083], [6.835, 9.361, 8.11], [8.175, 9.042, 11.934], [9.646, 3.403, 10.394], [6.793, 7.977, 8.965], [0.389, 10.054, 5.576], [3.007, 0.001, 5.868], [5.428, 1.748, 11.314], [3.948, 2.685, 5.859], [3.911, 5.282, 9.09], [1.074, 7.456, 8.304], [0.328, 6.162, 5.539], [9.141, 1.09, 8.866], [9.542, 6.713, 6.417], [1.998, 3.125, 11.895], [3.537, 4.511, 7.632], [4.034, 1.184, 10.701], [6.414, 0.472, 11.557], [0.211, 4.616, 10.484], [3.166, 1.264, 8.024], [1.465, 8.93, 7.664], [10.091, 2.444, 11.676], [5.592, 8.223, 13.206], [2.218, 7.992, 5.339], [1.115, 0.845, 13.024], [8.666, 4.98, 14.691], [8.254, 5.712, 6.303], [1.582, 0.958, 10.323], [6.946, 0.243, 7.24], [1.137, 1.748, 11.706], [9.834, 8.847, 23.257], [2.831, 2.35, 21.688], [8.08, 4.754, 23.684], [8.083, 0.939, 22.169], [9.829, 2.352, 21.685], [4.582, 0.939, 22.172], [6.356, 2.412, 19.606], [8.027, 1.176, 20.109], [2.831, 7.597, 21.672], [1.082, 9.991, 23.689], [1.325, 9.411, 16.625], [8.086, 9.996, 23.69], [9.833, 5.07, 21.869], [6.333, 8.848, 23.261], [6.331, 10.324, 21.88], [1.084, 6.185, 22.152], [10.409, 6.89, 17.516], [7.866, 3.407, 18.757], [4.579, 9.995, 23.694], [2.894, 0.712, 18.057], [9.838, 7.598, 21.669], [2.833, 3.603, 23.27], [6.332, 3.606, 23.265], [8.08, 2.31, 23.641], [3.044, 2.335, 19.39], [9.831, 3.604, 23.267], [9.834, 10.324, 21.873], [4.759, 3.52, 19.115], [4.883, 10.26, 18.268], [9.976, 7.452, 19.405], [4.584, 2.308, 23.645], [4.64, 1.092, 19.997], [6.174, 7.417, 19.398], [1.083, 0.938, 22.167], [9.633, 2.446, 19.536], [0.104, 3.854, 18.645], [1.082, 7.549, 23.628], [3.623, 7.493, 13.502], [1.083, 4.748, 23.685], [1.376, 7.24, 16.334], [7.9, 3.663, 14.07], [5.42, 3.793, 15.839], [6.332, 5.071, 21.864], [8.085, 7.555, 23.623], [6.328, 2.35, 21.685], [2.834, 5.068, 21.871], [2.823, 7.425, 19.596], [8.083, 6.188, 22.15], [7.732, 9.209, 15.992], [4.584, 4.752, 23.686], [8.092, 6.736, 19.883], [2.832, 8.846, 23.26], [1.094, 1.363, 19.939], [8.111, 10.374, 17.507], [1.078, 2.305, 23.642], [4.53, 6.288, 20.046], [1.037, 2.07, 15.706], [9.507, 9.26, 18.565], [6.334, 7.601, 21.671], [6.062, 2.483, 10.01], [1.193, 7.372, 14.16], [8.311, 1.301, 15.843], [6.402, 1.25, 17.86], [9.809, 1.168, 17.997], [4.586, 7.554, 23.623], [6.69, 9.218, 18.548], [0.845, 3.749, 16.809], [2.832, 10.322, 21.876], [5.848, 6.591, 17.615], [4.371, 8.75, 19.436], [4.583, 6.187, 22.15], [0.849, 10.344, 18.4], [1.097, 6.33, 20.06], [1.298, 8.825, 19.565], [4.617, 9.737, 16.413], [9.738, 1.984, 14.251], [3.082, 9.254, 14.166], [10.049, 7.257, 11.885], [1.807, 5.27, 15.996], [6.168, 7.74, 15.74], [4.108, 5.082, 17.094], [5.724, 4.467, 13.776], [2.727, 0.239, 15.623], [9.894, 5.446, 13.741], [2.007, 9.68, 12.658], [7.628, 10.48, 14.614], [2.608, 3.463, 17.812], [5.275, 2.716, 12.579], [7.351, 3.08, 16.57], [2.873, 7.006, 17.635]]}, "structure_after_r2SCAN": {"cell_angstrom": [10.5, 10.5, 29.0], "elements": "O O Si O Si O Si O O O O Si O Si O O Si O O O O O O Si O O O O Si O O O Si Si Si O O Si O O Si O Si O O Si Si O O Si O Si Si O Si Si O O O O O O O O O O O Si O O Si Si Hf O O Hf O Hf Hf O O O O O O Hf O Hf O O O O O Hf Hf O Hf Hf O O Hf Hf O O Hf Hf Hf O O Hf O Hf O O O O O O Hf Hf O O O Hf O Hf O O O O O O O O O O O O Hf O O O Hf Hf O O O Gd O O O Gd Gd Gd Gd O Li Li O O Gd O", "tags": "111000110001001010101111110011110111101001001100010100001011100110110101222222112212222211212222122111211211212111222212121211211121111121121121111111111111111111", "positions_angstrom": [[7.436, 6.032, 14.815], [3.882, 6.899, 9.201], [1.708, 4.543, 11.163], [10.055, 2.446, 9.102], [4.059, 4.326, 6.152], [10.076, 6.903, 7.943], [5.875, 7.275, 11.827], [8.597, 0.64, 13.027], [9.13, 8.247, 6.065], [6.52, 6.773, 7.906], [8.006, 0.011, 5.997], [3.065, 8.065, 10.007], [5.602, 4.932, 6.086], [1.937, 6.441, 5.844], [1.485, 7.583, 9.829], [5.473, 0.71, 6.734], [0.351, 6.458, 12.903], [7.048, 4.171, 8.138], [7.371, 6.556, 11.857], [9.766, 10.467, 7.85], [8.85, 0.451, 10.324], [5.853, 8.022, 10.333], [3.335, 9.515, 9.337], [3.048, 0.601, 9.528], [5.379, 4.887, 9.763], [4.319, 6.286, 14.842], [3.003, 5.303, 5.306], [2.064, 6.485, 7.469], [8.014, 0.066, 11.67], [8.121, 3.895, 10.46], [2.774, 4.728, 10.028], [9.331, 4.187, 15.75], [3.913, 1.186, 6.578], [8.52, 7.562, 11.244], [6.656, 3.863, 9.644], [3.129, 8.256, 11.586], [1.716, 5.731, 12.296], [9.46, 9.825, 6.36], [4.774, 6.097, 12.102], [7.665, 1.368, 8.191], [1.809, 9.397, 6.101], [8.27, 7.676, 9.643], [6.841, 5.403, 7.083], [6.835, 9.361, 8.11], [8.138, 8.974, 11.886], [9.663, 3.367, 10.413], [6.793, 7.977, 8.965], [0.389, 10.054, 5.576], [3.007, 0.001, 5.868], [5.438, 1.695, 11.276], [3.948, 2.685, 5.859], [3.932, 5.269, 9.079], [1.074, 7.456, 8.304], [0.328, 6.162, 5.539], [9.141, 1.09, 8.866], [9.542, 6.713, 6.417], [2.049, 3.126, 11.864], [3.537, 4.511, 7.632], [4.058, 1.099, 10.675], [6.445, 0.448, 11.548], [0.212, 4.594, 10.504], [3.166, 1.264, 8.024], [1.465, 8.93, 7.664], [10.163, 2.394, 11.67], [5.533, 8.168, 13.158], [2.218, 7.992, 5.339], [1.311, 0.82, 13.013], [8.599, 4.983, 14.494], [8.254, 5.712, 6.303], [1.61, 0.936, 10.299], [6.946, 0.243, 7.24], [1.225, 1.722, 11.7], [9.741, 8.909, 22.958], [2.737, 2.412, 21.39], [7.986, 4.816, 23.385], [7.99, 1.001, 21.87], [9.735, 2.414, 21.387], [4.488, 1.001, 21.873], [6.256, 2.454, 19.349], [7.934, 1.209, 19.821], [2.738, 7.659, 21.373], [0.989, 10.053, 23.39], [1.194, 9.497, 16.381], [7.992, 10.058, 23.391], [9.739, 5.132, 21.57], [6.24, 8.91, 22.962], [6.238, 10.386, 21.581], [0.991, 6.247, 21.853], [10.294, 6.947, 17.259], [7.773, 3.473, 18.563], [4.486, 10.057, 23.396], [2.816, 0.767, 17.792], [9.744, 7.66, 21.37], [2.74, 3.665, 22.971], [6.238, 3.668, 22.966], [7.987, 2.372, 23.342], [2.953, 2.366, 19.132], [9.737, 3.666, 22.969], [9.74, 10.386, 21.574], [4.673, 3.543, 18.855], [4.804, 10.326, 18.005], [9.885, 7.512, 19.14], [4.49, 2.37, 23.346], [4.557, 1.135, 19.729], [6.078, 7.482, 19.137], [0.989, 1.0, 21.869], [9.534, 2.506, 19.274], [-0.018, 3.933, 18.425], [0.989, 7.611, 23.329], [3.494, 7.355, 13.378], [0.989, 4.81, 23.386], [1.261, 7.359, 16.114], [7.822, 3.677, 13.872], [5.305, 3.785, 15.662], [6.239, 5.133, 21.565], [7.992, 7.617, 23.324], [6.234, 2.412, 21.386], [2.741, 5.13, 21.572], [2.732, 7.513, 19.316], [7.99, 6.25, 21.851], [7.753, 9.227, 15.79], [4.49, 4.814, 23.387], [8.003, 6.811, 19.611], [2.739, 8.908, 22.961], [1.01, 1.417, 19.666], [8.036, 10.421, 17.296], [0.985, 2.367, 23.343], [4.422, 6.353, 19.752], [0.973, 2.181, 15.554], [9.433, 9.323, 18.331], [6.241, 7.663, 21.372], [6.058, 2.438, 9.97], [1.039, 7.411, 13.996], [8.207, 1.334, 15.659], [6.318, 1.291, 17.627], [9.718, 1.229, 17.749], [4.493, 7.616, 23.324], [6.591, 9.253, 18.254], [0.778, 3.866, 16.62], [2.739, 10.384, 21.577], [5.791, 6.622, 17.388], [4.293, 8.811, 19.155], [4.49, 6.249, 21.852], [0.754, 10.415, 18.151], [1.016, 6.405, 19.772], [1.216, 8.896, 19.291], [4.601, 9.854, 16.141], [9.686, 2.092, 14.159], [3.002, 9.07, 14.126], [10.011, 7.184, 11.726], [1.699, 5.381, 15.779], [6.085, 7.841, 15.531], [4.03, 5.137, 16.924], [5.649, 4.503, 13.632], [2.631, 0.316, 15.343], [9.852, 5.364, 13.532], [2.091, 9.631, 12.544], [7.623, 10.499, 14.461], [2.49, 3.537, 17.626], [5.226, 2.675, 12.512], [7.245, 3.136, 16.389], [2.79, 7.15, 17.354]]}, "run_times": ["melt and quench of 2 cells with the learned potential PET-MAD, 64 runs (162 atoms): 2,185 to 7,418 s each on 4 vCPUs (AMD EPYC, Intel Xeon).", "r²SCAN relaxation in VASP, 126 runs (162 atoms): 1,263 to 5,955 s each on 16 vCPUs (AMD EPYC, Intel Xeon).", "HSE06 single point in VASP, 4 runs (162 atoms): 1,555 to 2,656 s each on 16 vCPUs (AMD EPYC)."]}